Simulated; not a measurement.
{"formula": "RbTlSe", "space_group": "P2_1/m", "property": "relaxed structure and formation energy", "method": {"name": "r²SCAN+rVV10", "program": "our DFT code"}, "notes": ["A learned potential took the relaxation's first steps, and DFT finished it. No distortion of lower symmetry was looked for, except any that an order of spins or orbitals brings, so the crystal may be unstable against one.", "The values with spin–orbit coupling rest on a further run, with no atom moved. All the others leave it out. In our tests on six compounds, our DFT code and VASP differed by 0.01 eV per atom on average in the coupling's effect on the formation energy.", "The hull is built from a list of measured and predicted phases of these elements, in the same method. Most of those were relaxed by a learned potential and then loosely by DFT, which in a few left the potential's cell as it was.", "Without spin–orbit coupling, which lowers free atoms of Tl, Pb, Bi and Po, the cohesive energy is too high.", "The formation energy is relative to bcc Rb, hcp Tl and trigonal Se.", "The gap in r²SCAN+rVV10 is typically 20 to 30% too narrow, by our tests.", "With spin–orbit coupling a gap in r²SCAN+rVV10 is usually too narrow, so it needn't be nearer the real one than the gap without."], "values": {"formation_energy_eV_per_atom": -0.873, "energy_above_hull_meV_per_atom": 13, "cohesive_energy_eV_per_atom": 2.83, "band_gap_eV": 1.57, "gap_is_direct": false, "least_direct_gap_eV": 1.86, "density_g_per_cm3": 5.58, "volume_Å3_per_atom": 36.6, "magnetic_order": "none", "formation_energy_with_spin_orbit_eV_per_atom": -0.848, "band_gap_with_spin_orbit_eV": 1.47, "least_direct_gap_with_spin_orbit_eV": 1.77, "dimensions_of_bonding": 3, "is_polar": false, "nearest_neighbours_Å": {"Tl–Se": 2.92, "Rb–Se": 3.39}, "neighbours": {"Rb": "4 Se (2 at 3.39, 1 at 3.44 and 1 at 3.47 Å) and 3 Tl (1 at 3.72 and 2 at 3.75 Å) [RbSe₄, with angles of 85, 99, 103 and 150°]", "Tl": "3 Se (1 at 2.92 and 2 at 3.03 Å) and 3 Rb (1 at 3.72 and 2 at 3.75 Å)", "Se": "3 Tl (1 at 2.92 and 2 at 3.03 Å) and 4 Rb (2 at 3.39, 1 at 3.44 and 1 at 3.47 Å)"}, "shortest_distances_of_other_pairs_Å": {"Tl–Tl": 3.97}, "lowest_mixture_of_other_formulas": [{"formula": "Rb9Tl2Se7", "space_group": "P2_1", "share_of_atoms": 0.545, "formation_energy_eV_per_atom": -1.138, "structure_is_by_analogy": true}, {"formula": "RbTl3Se2", "space_group": "C2/m", "share_of_atoms": 0.364, "formation_energy_eV_per_atom": -0.642, "structure_is_from": "Alexandria"}, {"formula": "Tl", "share_of_atoms": 0.091}], "energy_above_that_mixture_meV_per_atom": -19}, "structure": {"cell": {"a": 6.682, "b": 4.588, "c": 7.858, "beta": 114.27}, "sites": [["Rb", "2e", 0.2047, 0.25, 0.3883], ["Tl", "2e", 0.2352, 0.25, 0.9262], ["Se", "2e", 0.6426, 0.25, 0.2641]], "relaxed_in": "r²SCAN+rVV10", "before_relaxation": {"source": "a calculated one from the Open Quantum Materials Database", "space_group": "P2_1/m", "cell": {"a": 6.756, "b": 4.754, "c": 7.979, "beta": 113.7}, "sites": [["Rb", "2e", 0.2084, 0.25, 0.3959], ["Tl", "2e", 0.2452, 0.25, 0.9274], ["Se", "2e", 0.6461, 0.25, 0.2664]]}}, "notes_on_the_results": {"notes": ["Through its 3 Se, Tl shares edges with 2 Tl, and corners with 2 Tl (Tl–Se–Tl 99°). That count leaves out Rb.", "The crystal lies 13 meV per atom above another structure of this formula, one built by analogy in space group Pnma. That structure has a formation energy of −0.886 eV per atom and 34.9 Å³ per atom, and is listed with 12 atoms in its primitive cell. On its own mesh of k-points, that structure's gap is 1.7 eV in r²SCAN+rVV10.", "The relaxed crystal is itself among the listed phases, one from OQMD.", "No moments survive from a start with parallel spins.", "The band gap is indirect, from a point near k = (0, 0.18, 0.5) to the zone-boundary point k = (0.5, 0, −0.5). The least direct gap lies at a point near k = (0.11, 0, 0.28). Here k is in the reciprocal axes of the conventional cell."], "on_the_method": {"known_error": "On compounds with a large volume per atom in our tests, it missed measured formation enthalpies by 0.06 eV per atom and volumes by 1.7% on average. Its competing phases and elements may have used any of our builds. Put on one zero, their energies agreed within 0.13 meV per atom in nine of ten, but about one magnetic run in fifty ended in another state."}}, "run_times": {"relaxation_and_ground_state": ["The learned potential PET-MAD, first guess at the structure, which DFT may not use (6 atoms): 12 s on 4 vCPUs (AMD EPYC).", "Our DFT code, r²SCAN+rVV10 single point, 2 runs (6 atoms): 9 s (36 k-points) and 12 s (40 k-points, spin-polarised) on 4 vCPUs (Intel Xeon).", "Our DFT code, r²SCAN+rVV10 relaxation (6 atoms, 40 k-points, 7 steps): 13 s on 4 vCPUs (AMD EPYC).", "Our DFT code, r²SCAN+rVV10 relaxation (6 atoms, 168 k-points, 4 steps): 15 s on 16 vCPUs (Intel Xeon).", "Our DFT code, r²SCAN+rVV10 single point with band energies, 3 runs (6 atoms, 48 k-points): from 11 s (bands at 11 k-points) to 23 s (bands at 101 k-points) on 4 vCPUs (Intel Xeon), summing to 49 s.", "Our DFT code, r²SCAN+rVV10+SOC single point with band energies, 2 runs (6 atoms, 36 k-points): 8 s (bands at 15 k-points) and 8 s (with a search for the band edges over many further k-points) on 16 vCPUs (Intel Xeon).", "Together these used 15 vCPU-minutes."]}}